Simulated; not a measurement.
{"formula": "RuPdAs", "space_group": "F-43m", "property": "Bader charges", "method": {"name": "r²SCAN, with Bader's analysis of the density", "program": "our DFT code", "known_error": "In our tests on over 100 crystals, our DFT code's and VASP's mean charges of an element differed by 0.01 e in the median, and by about 0.3 e at most, in perchlorates, where our DFT code's match a calculation with all the electrons."}, "notes": ["A Bader charge is not an oxidation state: in a salt it's usually smaller, and in an alloy it also counts how the atoms share the space.", "Our own script averages the atoms' charges, and gives any maximum of the density on a bond between two like atoms of a non-metal or metalloid to those atoms.", "Electrons between the atoms, as in an electride, count as an atom's unless the density has a maximum there."], "values": {"mean_charges_e": {"Ru": 0.06, "Pd": -0.15, "As": 0.08}, "mean_basin_volumes_Å3": {"Ru": 16.8, "Pd": 16.6, "As": 14.0}}, "structure": {"cell": {"a": 5.745}, "sites": [["Ru", "4a", 0, 0, 0], ["Pd", "4b", 0.5, 0.5, 0.5], ["As", "4c", 0.25, 0.25, 0.25]], "relaxed_in": "r²SCAN", "starting_structure": "a calculated one from the Open Quantum Materials Database"}, "ground_state": {"method": "r²SCAN", "program": "our DFT code", "energy_above_hull_meV_per_atom": 85, "magnetic_order": "none"}, "run_times": {"this_property": ["Our DFT code, r²SCAN single point with Bader charges (3 atoms, 16×16×16 k-mesh): 18 s on 4 vCPUs (Intel Xeon)."]}}